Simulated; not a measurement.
{"formula": "FrAlCl4", "space_group": "Pnma", "property": "relaxed structure and formation energy", "method": {"name": "r²SCAN+rVV10", "program": "dft", "known_error": "On compounds with a large volume per atom in our tests, it missed measured formation enthalpies by 0.06 eV per atom and volumes by 1.7% on average."}, "notes": ["The values with spin–orbit coupling rest on a further run, with no atom moved. All the others leave it out.", "The hull is built from a list of measured and predicted phases of these elements, in the same method. Most of those were relaxed by a learned potential and then loosely by DFT, which in a few left the potential's cell as it was.", "A label such as Cl1 counts that element's sites, in the structure's order.", "The formation energy is relative to bcc Fr (a calculated form, as the solid has never been made), fcc Al and Cl₂ molecules.", "Nearly all the compounds of Fr from which the hull is built are copies of like elements' compounds, so a missing competing phase is likelier than usual.", "Francium has no stable isotope, so this crystal is radioactive.", "The gap of a halide in r²SCAN+rVV10 is typically 25 to 35% too narrow, by our tests."], "structure": {"cell": {"a": 11.79, "b": 7.024, "c": 9.272}, "sites": [["Fr", "4c", 0.179, 0.25, 0.1718], ["Al", "4c", 0.0754, 0.25, 0.6946], ["Cl", "4c", 0.2233, 0.25, 0.5598], ["Cl", "4c", 0.4209, 0.25, 0.9263], ["Cl", "8d", 0.0838, 0.0045, 0.8322]], "relaxed_in": "r²SCAN+rVV10", "before_relaxation": {"source": "a guess, made by putting other elements into another crystal's structure, with its cell estimated from like compounds, by learned potentials and a fit to DFT's volumes", "space_group": "Pnma", "cell": {"a": 11.847, "b": 7.198, "c": 9.55}, "sites": [["Fr", "4c", 0.1798, 0.25, 0.1574], ["Al", "4c", 0.071, 0.25, 0.6943], ["Cl", "4c", 0.2091, 0.25, 0.5458], ["Cl", "4c", 0.4072, 0.25, 0.9055], ["Cl", "8d", 0.0867, 0.0055, 0.8271]]}}, "values": {"formation_energy_eV_per_atom": -2.124, "energy_above_hull_meV_per_atom": 0, "band_gap_eV": 6.07, "gap_is_direct": true, "least_direct_gap_eV": 6.07, "density_g_per_cm3": 3.39, "volume_Å3_per_atom": 31.99, "magnetic_order": "none", "formation_energy_with_spin_orbit_eV_per_atom": -2.123, "band_gap_with_spin_orbit_eV": 6.06, "least_direct_gap_with_spin_orbit_eV": 6.06, "dimensions_of_bonding": 3, "is_polar": false, "nearest_neighbours_Å": {"Al–Cl": 2.14, "Fr–Cl": 3.58}, "neighbours": {"Fr": "12 Cl (10 at 3.58 to 3.84 and 2 at 4.39 Å) [1 more Cl at 4.81 Å]", "Al": "4 Cl (2 at 2.14 and 2 at 2.15 Å) [AlCl₄ tetrahedron]", "Cl1": "1 Al at 2.14 Å and 3 Fr (1 at 3.63 and 2 at 3.84 Å)", "Cl2": "1 Al at 2.14 Å and 3 Fr (1 at 3.65 and 2 at 4.39 Å)", "Cl3": "1 Al at 2.15 Å and 3 Fr (1 at 3.58, 1 at 3.64 and 1 at 3.76 Å)"}, "lowest_mixture_of_other_formulas": [{"formula": "Fr3Al2Cl9", "space_group": "R-3c", "share_of_atoms": 0.778, "formation_energy_eV_per_atom": -2.13, "structure_is_by_analogy": true}, {"formula": "AlCl3", "space_group": "C2/m", "share_of_atoms": 0.222, "formation_energy_eV_per_atom": -1.856, "structure_is_from": "the Materials Project"}], "energy_above_that_mixture_meV_per_atom": -55}, "notes_on_the_results": {"notes": ["DFT reaches this structure both by itself and after a learned potential has taken the relaxation's first steps. No distortion of lower symmetry was looked for, except any that an order of spins or orbitals brings, so the crystal may be unstable against one.", "No other structure of this formula was found to lie lower.", "No moments survive from a start with parallel spins.", "The band gap is direct, at Γ."]}, "run_times": {"relaxation_and_ground_state": ["The learned potential PET-MAD, first guess at the structure, which DFT may not use (24 atoms): 15 s on 4 vCPUs (AMD EPYC).", "r²SCAN+rVV10 single point, 2 runs (24 atoms, 12 k-points): 66 s and 3.1 min (spin-polarised) on 4 vCPUs (Intel Xeon).", "r²SCAN+rVV10 single point, 2 runs (24 atoms): 27 s (48 k-points) and 57 s (12 k-points, spin-polarised) on 16 vCPUs (Intel Xeon).", "r²SCAN+rVV10 relaxation, 3 runs (24 atoms, 12 k-points): from 42 s (4 steps) to 2.8 min (10 steps) on 16 vCPUs, summing to 4.4 min.", "r²SCAN+rVV10 single point with band energies, 2 runs (24 atoms, 18 k-points): 31 s (bands at 4 k-points) and 50 s (bands at 44 k-points) on 16 vCPUs (Intel Xeon).", "r²SCAN+rVV10+SOC single point with band energies (24 atoms, 12 k-points, bands at 12 k-points): 5.0 min on 16 vCPUs (Intel Xeon).", "Together these used 3.5 vCPU-hours."]}}